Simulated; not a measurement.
{"material": "amorphous SiO₂/largely crystalline HfO₂ with an oxide layer of 75% Nb and 25% Ge", "family": "dipole layers between amorphous silica and largely crystalline hafnia", "design": {"dopant": "Ge", "codopant": "Nb", "share": 75}, "added_cations_1e14_per_cm2": {"Ge": 1.81, "Nb": 5.44}, "method": "Learned potentials made this structure. NEP89 quenched the two films, and PET-MAD relaxed them, and then, with every mass set to 25 u, melted the middle of the stack at 5000 K, held it at 3200 K for 4.5 ps, cooled it to 1400 K in 9 ps and then to 100 K, and relaxed it. r²SCAN at 500 eV (PAW, Γ point, dipole correction) then relaxed it for up to 12 steps, towards 0.12 eV/Å. Atoms tagged 0 stayed where the potentials put them, and those tagged 2 moved as one body. The undoped stacks' and crystalline oxides' values were calculated beforehand in the DFT code, with the same PAW files. A threshold shift is the vacuum step of a blank, which is the same stack with a layer of HfO₂, less this stack's.", "check_against_measurements": "This method missed its check: for six elements, differences between mean shifts were 0.32 V off, where 0.25 was allowed and predicting no change gives 0.44. That supports a large change's direction, and not its size. The other quantities are unchecked. No measured shift was compared for Ge. No measured shift was compared for Nb.", "limits": "There is no silicon channel, gate metal or fixed charge, and the layer was put at the interface by hand. The potentials have no explicit long-range electrostatics. PET-MAD's energies favour large dipoles more than r²SCAN's do, so it probably exaggerates differences between layers. The slab's free faces can set its gap. The melt's height is fixed by an assumed volume for each oxide, which the added thickness mostly repeats.", "note": "This is one small glass. Its step scatters from glass to glass by 0.6 to 1.2 V, depending on the layer, so only the mean of many is a prediction. A state's shares are as the DFT code divides it among the atoms, and another division would give other shares.", "zero_of_the_shifts": "The blank only adds HfO₂ to HfO₂, which should shift nothing, yet its vacuum step lies 0.26 ± 0.05 V from that of the stack with no layer, for an unknown cause. So the zero of these shifts is unsure by about that much, and those from the blank were mostly more negative than the measured ones. This layer's mean shift is negative from the blank and positive from the stack with no layer, so the calculation doesn't show which way it moves a threshold.", "threshold_shift_of_all_cells_V": {"mean": -0.16, "standard_error": 0.061, "cells": 126, "mean_from_the_stack_with_no_layer": 0.1}, "r2SCAN": {"vacuum_step_hafnia_less_silica_eV": 0.0, "slab_gap_eV": 2.583, "highest_filled_state_shares": {"O": 0.96, "Si": 0.0, "Hf": 0.04, "Ge": 0.0, "Nb": 0.0}, "lowest_empty_state_shares": {"O": 0.34, "Si": 0.0, "Hf": 0.05, "Ge": 0.01, "Nb": 0.6}, "threshold_shift_V": -0.951, "largest_force_left_eV_per_angstrom": 0.066, "dopants": {"Ge": {"effective_coordination_number": 3.94, "oxygen_bond_angstrom": 1.74, "share_of_its_oxygens_on_Si": 0.5, "share_of_its_oxygens_on_Hf": 0.25}, "Nb": {"effective_coordination_number": 4.53, "oxygen_bond_angstrom": 1.9, "share_of_its_oxygens_on_Si": 0.19, "share_of_its_oxygens_on_Hf": 0.62}}, "Si_O_Si_bridges": 43, "oxygens_on_one_Si": 10, "O_O_bonds": 0}, "structure_from_the_learned_potentials": {"cell_angstrom": [10.5, 10.5, 30.0], "elements": "O O O O Si O O Si O O O Si O O Si O O Si O O O O O O O O O O Si O Si O Si O O Si O Si O O O O Si O Si O O Si O O Si Si Si O O Si O O O O O Si Si O Si Si O Si Si Si O O O O O O O O O O Hf Hf Hf Hf Hf O Hf O O Hf Hf O O O O O O O O Hf O O O Hf Hf O Hf O O Hf Hf O Hf O O Hf O O O O O O Hf O O Hf Hf Hf O O Hf Hf Hf O Hf O O O O O O O O O O O O Ge O Nb O O O O O O O Nb O Ge Nb O O O O Nb Nb O Nb O O", "tags": "010000101011000010001100101101100111011101101010101010001111111000110110212121212221211122121222221122121221111222212111122112112111222211111221111111111111111111111111111", "positions_angstrom": [[1.927, 1.31, 7.793], [7.842, 6.099, 11.698], [3.949, 4.829, 6.022], [0.362, 1.265, 5.672], [1.901, 1.433, 6.16], [4.692, 8.739, 5.538], [1.06, 7.922, 14.464], [2.369, 4.428, 6.152], [8.896, 10.246, 11.318], [0.579, 6.617, 7.596], [9.238, 8.247, 13.356], [4.381, 7.365, 13.094], [9.398, 4.539, 7.373], [5.057, 4.369, 8.223], [8.849, 8.543, 6.218], [2.846, 0.21, 5.646], [1.937, 7.935, 10.169], [0.757, 1.27, 8.91], [10.086, 7.746, 5.497], [2.122, 8.178, 6.017], [0.748, 9.571, 12.39], [8.927, 3.677, 10.805], [7.41, 8.107, 5.585], [7.438, 3.297, 8.598], [4.896, 2.336, 9.828], [5.612, 6.641, 6.832], [4.458, 8.184, 9.86], [3.504, 8.504, 12.324], [5.364, 5.053, 6.792], [0.357, 4.045, 12.351], [4.737, 1.704, 13.588], [6.166, 9.104, 7.656], [8.04, 3.655, 7.121], [3.635, 2.938, 13.385], [0.509, 5.481, 9.74], [8.516, 7.438, 9.185], [9.86, 1.13, 8.105], [10.49, 0.117, 11.411], [5.023, 1.04, 12.124], [0.678, 2.686, 9.778], [2.357, 2.89, 5.599], [7.096, 7.822, 9.896], [7.938, 4.92, 10.562], [6.804, 4.389, 6.311], [10.382, 3.054, 11.167], [1.598, 4.3, 7.608], [3.28, 10.44, 10.556], [5.981, 8.136, 6.348], [5.295, 6.664, 11.93], [1.528, 5.65, 5.397], [4.673, 0.871, 10.56], [9.491, 1.085, 6.518], [5.912, 3.493, 9.283], [8.904, 10.156, 6.066], [3.611, 9.394, 7.844], [0.962, 7.053, 6.079], [6.118, 2.351, 14.106], [9.799, 7.805, 10.104], [8.353, 5.799, 9.218], [0.71, 0.063, 9.972], [6.403, 4.374, 10.548], [6.7, 7.24, 11.391], [3.211, 8.778, 10.75], [8.875, 8.168, 7.792], [4.966, 9.235, 8.735], [0.256, 5.11, 8.111], [3.325, 6.29, 13.642], [0.652, 6.972, 10.453], [3.306, 9.262, 6.244], [0.332, 8.134, 13.054], [5.601, 10.468, 9.599], [8.444, 2.309, 6.298], [2.613, 6.655, 24.541], [1.961, 6.326, 16.592], [2.608, 1.406, 24.544], [8.603, 7.943, 19.309], [6.11, 9.095, 24.599], [9.512, 2.699, 20.266], [4.358, 1.446, 22.589], [4.241, 4.568, 18.788], [9.611, 5.284, 23.069], [4.361, 2.699, 24.173], [0.862, 7.948, 24.171], [2.47, 4.714, 17.826], [7.859, 7.948, 24.171], [7.722, 10.494, 18.89], [6.262, 4.451, 18.199], [1.837, 0.883, 16.345], [7.86, 1.448, 22.588], [0.861, 2.698, 24.172], [4.414, 10.295, 20.018], [2.611, 9.096, 24.603], [8.994, 2.819, 17.526], [0.862, 4.169, 22.783], [0.857, 1.447, 22.587], [2.611, 3.847, 24.601], [9.609, 6.652, 24.541], [7.858, 6.698, 22.586], [6.118, 5.428, 21.029], [0.94, 6.453, 20.495], [6.109, 6.655, 24.541], [9.611, 3.844, 24.594], [2.643, 5.559, 20.958], [2.613, 0.034, 23.074], [0.852, 10.262, 20.15], [6.11, 1.406, 24.544], [6.11, 5.284, 23.07], [6.875, 2.517, 19.162], [0.658, 5.307, 18.851], [7.791, 6.438, 20.259], [0.03, 1.542, 16.779], [7.86, 9.421, 22.783], [6.111, 0.035, 23.073], [9.611, 9.092, 24.594], [6.111, 3.846, 24.598], [7.873, 1.273, 20.486], [4.358, 6.696, 22.584], [3.475, 4.068, 16.196], [4.815, 0.756, 18.246], [2.647, 0.193, 20.936], [8.187, 4.934, 18.919], [4.36, 4.169, 22.784], [4.36, 7.946, 24.171], [6.118, 6.421, 18.88], [7.878, 8.265, 16.303], [7.861, 2.699, 24.172], [3.641, 0.21, 16.571], [8.962, 9.211, 17.833], [4.361, 9.419, 22.784], [2.615, 9.872, 18.571], [4.498, 6.394, 20.228], [6.933, 1.261, 17.48], [9.612, 0.034, 23.071], [0.864, 9.42, 22.785], [2.611, 5.284, 23.071], [7.86, 4.171, 22.782], [5.903, 10.206, 16.373], [4.142, 0.691, 14.686], [6.12, 0.312, 20.952], [9.82, 5.718, 15.371], [0.001, 0.104, 18.37], [9.611, 1.402, 24.544], [0.86, 6.695, 22.587], [2.862, 6.778, 18.792], [1.025, 3.106, 17.885], [9.558, 0.088, 20.95], [6.145, 2.9, 16.653], [0.531, 6.869, 15.742], [9.631, 5.626, 20.92], [3.37, 4.519, 14.388], [6.76, 8.605, 12.248], [10.423, 1.629, 11.965], [5.338, 4.932, 14.231], [7.518, 10.253, 14.065], [0.247, 8.132, 17.055], [3.266, 8.727, 16.444], [1.512, 4.695, 14.539], [6.635, 9.029, 15.201], [8.287, 4.164, 14.0], [8.186, 9.456, 12.66], [6.688, 4.004, 15.009], [10.329, 2.538, 14.992], [0.634, 6.869, 12.085], [0.935, 8.321, 19.804], [8.68, 0.442, 16.559], [9.78, 3.829, 18.891], [10.209, 4.138, 14.158], [4.621, 8.377, 20.094], [2.142, 8.201, 17.814], [5.293, 7.969, 14.352], [6.862, 5.209, 16.455]]}, "structure_after_r2SCAN": {"cell_angstrom": [10.5, 10.5, 30.0], "elements": "O O O O Si O O Si O O O Si O O Si O O Si O O O O O O O O O O Si O Si O Si O O Si O Si O O O O Si O Si O O Si O O Si Si Si O O Si O O O O O Si Si O Si Si O Si Si Si O O O O O O O O O O Hf Hf Hf Hf Hf O Hf O O Hf Hf O O O O O O O O Hf O O O Hf Hf O Hf O O Hf Hf O Hf O O Hf O O O O O O Hf O O Hf Hf Hf O O Hf Hf Hf O Hf O O O O O O O O O O O O Ge O Nb O O O O O O O Nb O Ge Nb O O O O Nb Nb O Nb O O", "tags": "010000101011000010001100101101100111011101101010101010001111111000110110212121212221211122121222221122121221111222212111122112112111222211111221111111111111111111111111111", "positions_angstrom": [[1.927, 1.31, 7.793], [7.934, 6.113, 11.727], [3.949, 4.829, 6.022], [0.362, 1.265, 5.672], [1.901, 1.433, 6.16], [4.692, 8.739, 5.538], [1.203, 7.92, 14.49], [2.369, 4.428, 6.152], [8.992, 10.233, 11.368], [0.579, 6.617, 7.596], [9.345, 8.236, 13.414], [4.534, 7.403, 13.19], [9.398, 4.539, 7.373], [5.057, 4.369, 8.223], [8.849, 8.543, 6.218], [2.846, 0.21, 5.646], [2.007, 7.944, 10.246], [0.757, 1.27, 8.91], [10.086, 7.746, 5.497], [2.122, 8.178, 6.017], [0.843, 9.554, 12.406], [8.976, 3.677, 10.857], [7.41, 8.107, 5.585], [7.438, 3.297, 8.598], [4.953, 2.357, 9.895], [5.612, 6.641, 6.832], [4.496, 8.195, 9.88], [3.62, 8.505, 12.392], [5.364, 5.053, 6.792], [0.476, 4.033, 12.363], [4.94, 1.71, 13.662], [6.166, 9.104, 7.656], [8.04, 3.655, 7.121], [3.842, 2.946, 13.493], [0.57, 5.495, 9.736], [8.577, 7.439, 9.201], [9.86, 1.13, 8.105], [10.581, 0.105, 11.435], [5.163, 1.042, 12.174], [0.678, 2.683, 9.776], [2.357, 2.89, 5.599], [7.15, 7.797, 9.902], [8.006, 4.932, 10.595], [6.804, 4.389, 6.311], [10.44, 3.05, 11.204], [1.598, 4.3, 7.608], [3.348, 10.449, 10.655], [5.981, 8.136, 6.348], [5.403, 6.692, 11.993], [1.528, 5.65, 5.397], [4.745, 0.879, 10.623], [9.491, 1.085, 6.518], [5.931, 3.522, 9.305], [8.904, 10.156, 6.066], [3.611, 9.394, 7.844], [0.962, 7.053, 6.079], [6.328, 2.373, 14.144], [9.876, 7.819, 10.094], [8.447, 5.795, 9.245], [0.762, 0.065, 9.974], [6.456, 4.431, 10.538], [6.795, 7.259, 11.422], [3.288, 8.784, 10.829], [8.875, 8.168, 7.792], [4.966, 9.235, 8.735], [0.256, 5.11, 8.111], [3.507, 6.33, 13.787], [0.715, 6.974, 10.479], [3.306, 9.262, 6.244], [0.435, 8.12, 13.098], [5.603, 10.483, 9.585], [8.444, 2.309, 6.298], [2.927, 6.771, 24.671], [2.205, 6.334, 16.664], [2.923, 1.522, 24.674], [8.876, 8.012, 19.404], [6.425, 9.211, 24.729], [9.822, 2.761, 20.358], [4.672, 1.561, 22.719], [4.541, 4.614, 18.886], [9.925, 5.4, 23.199], [4.675, 2.815, 24.304], [1.176, 8.063, 24.301], [2.765, 4.764, 17.944], [8.174, 8.064, 24.301], [8.049, 10.561, 19.013], [6.557, 4.501, 18.298], [2.128, 0.958, 16.468], [8.174, 1.564, 22.719], [1.175, 2.813, 24.302], [4.717, 10.356, 20.165], [2.926, 9.212, 24.733], [9.306, 2.904, 17.602], [1.176, 4.285, 22.913], [1.171, 1.563, 22.717], [2.925, 3.963, 24.731], [9.924, 6.768, 24.671], [8.172, 6.814, 22.716], [6.426, 5.529, 21.154], [1.229, 6.52, 20.634], [6.423, 6.77, 24.671], [9.925, 3.959, 24.724], [2.952, 5.664, 21.071], [2.927, 0.15, 23.204], [1.152, 10.311, 20.261], [6.425, 1.522, 24.674], [6.425, 5.4, 23.2], [7.178, 2.579, 19.26], [0.973, 5.352, 18.989], [8.094, 6.501, 20.371], [0.309, 1.595, 16.887], [8.174, 9.537, 22.913], [6.425, 0.15, 23.204], [9.926, 9.208, 24.725], [6.426, 3.962, 24.728], [8.182, 1.337, 20.608], [4.673, 6.812, 22.714], [3.734, 4.099, 16.294], [5.111, 0.807, 18.376], [2.941, 0.242, 21.05], [8.484, 4.997, 19.024], [4.675, 4.285, 22.914], [4.674, 8.062, 24.301], [6.414, 6.458, 18.981], [8.135, 8.301, 16.397], [8.175, 2.815, 24.302], [3.909, 0.249, 16.698], [9.248, 9.266, 17.922], [4.675, 9.535, 22.915], [2.931, 9.899, 18.667], [4.8, 6.46, 20.34], [7.19, 1.287, 17.615], [9.926, 0.15, 23.202], [1.179, 9.536, 22.915], [2.925, 5.4, 23.201], [8.174, 4.286, 22.912], [6.148, 10.215, 16.502], [4.402, 0.689, 14.784], [6.428, 0.384, 21.073], [10.078, 5.704, 15.446], [0.312, 0.119, 18.454], [9.925, 1.518, 24.674], [1.174, 6.811, 22.717], [3.194, 6.829, 18.836], [1.319, 3.16, 17.98], [9.873, 0.166, 21.068], [6.44, 2.904, 16.728], [0.774, 6.877, 15.82], [9.926, 5.717, 21.047], [3.612, 4.54, 14.49], [6.883, 8.642, 12.238], [10.517, 1.617, 11.986], [5.56, 4.927, 14.299], [7.676, 10.237, 14.152], [0.508, 8.151, 17.128], [3.494, 8.773, 16.506], [1.738, 4.634, 14.583], [6.839, 9.02, 15.333], [8.522, 4.132, 14.107], [8.299, 9.455, 12.727], [6.916, 4.004, 15.09], [10.57, 2.516, 15.059], [0.685, 6.857, 12.109], [1.239, 8.367, 19.898], [8.948, 0.487, 16.668], [10.082, 3.893, 18.985], [10.443, 4.116, 14.222], [4.917, 8.438, 20.215], [2.408, 8.244, 17.906], [5.488, 8.007, 14.406], [7.083, 5.235, 16.519]]}, "run_times": ["melt and quench of 2 cells with the learned potential PET-MAD, 64 runs (171 atoms): 3,231 to 6,951 s each on 4 vCPUs (AMD EPYC).", "r²SCAN relaxation, 127 runs (171 atoms): 97 to 907 s each on 16 vCPUs (AMD EPYC, Intel Xeon).", "HSE06 single point, 4 runs (171 atoms): 388 to 1,281 s each on 16 vCPUs (AMD EPYC, Intel Xeon)."]}